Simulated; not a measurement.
{"material": "YNi3Ga2", "space_group": "P6/mmm (191)", "method": "Plane-wave PAW DFT in our DFT code, on a perfect, fully ordered crystal, which may really be disordered, or stable only at another pressure or temperature. The main method, r²SCAN, relaxed it at 0 K within its space group, and searched its primitive cell for a lower electronic or magnetic state. Its Fermi surface is in r²SCAN, PBEsol, LAK (the meta-GGA of Lebeda, Aschebrock and Kümmel), HSE06 and r²SCAN with spin–orbit coupling, all from that structure and any moments, with no further search. Spin–orbit coupling is left out unless it's named. The interpolated bands were cut into sheets at a row of energies, for a thermal mean at 295 K, and Chambers's formula was summed over the electrons' semiclassical orbits on them, without magnetic breakdown. Except in any section on phonons, the scattering isn't calculated. Every state is assumed to have either the same mean free path λ or the same relaxation time, whose size then cancels from the weak-field Hall coefficient. In r²SCAN, PBEsol, LAK, HSE06 and r²SCAN with spin–orbit coupling the sheets are the program's coarser ones, since the run with the usual ones failed. The Hall tensors for assumed scattering in r²SCAN, PBEsol, LAK, HSE06 and r²SCAN with spin–orbit coupling, at 295 K, and any bands' parts of them, come instead from further runs, in which our own code summed the weak-field limit of Chambers's formula over the sheets' triangles, with no orbits. Those sheets were cut at the usual accuracy.", "definitions": "The Hall tensor R is that of E = (R B) × J, and is negative for electrons. Its mean is a third of its trace. The Hall density is 1/|eR|, from that mean, and counts the carriers only for a single round pocket. ρλ is the resistivity times an equal path, and its mean is that of the mean conductivity. The Hall mobility is the size of the mean R over the mean resistivity, so in an anisotropic metal it mixes directions. It's left out where the anisotropy is extreme, or puts it above the mobility for every choice of axes. The ballistic conductance is per area of the named plane. x lies along a, y in the plane of a and b, and z at right angles to both.", "tests": "Our tests, as shares of a Hall tensor's largest component (or of 0.5e-10 m³/C, if that is more), for assumed scattering: in the main method, finer meshes and sheets moved about 4,000 metals' tensors at 0 K by a median 0.3%, about one in 100 by over 10%, and the worst by 56%. Our own sum over the triangles stands in for the orbits where the usual sheets failed, where ρλ differs over tenfold between directions, or where the tensors at 0 and 295 K lie very far apart. In PBEsol, VASP with BoltzTraP2 repeated 131 cells of up to 8 atoms within a median 2.5% for equal paths and 5% for equal times, though a tenth were over about 20% off, and the worst 73%. The finer settings moved the mean transverse magnetoresistance at 100 T nm by a median 0.3% of itself and up to 20%, where it's over 0.001%. HSE06's k-mesh is twice as coarse as the others', and neither it nor the phonons' meshes were tested.", "lab_check": "Our Hall coefficients missed their lab check, which was fixed beforehand for equal paths. In 15 nonmagnetic compounds at room temperature, two of them silicides and none an aluminide, the main method's differed from the measured ones by a median 59%, with one sign wrong, and 5 of 14 elements' signs were wrong too. For equal times the compounds' differed by 57%, with no sign wrong. With the phonons' own scattering they differed by 39%, with no sign wrong, in the 14 that gave a value. Most of the measurements are of films or were read off figures, and three doubtful ones were left out. Other studies of three of our worst misses, which we looked for only afterwards, differ from those used by up to tenfold and lie nearer to ours, so these figures may overstate our errors up to twofold.", "doubts": ["Some of these results are doubtful; see the notes after them."], "with_the_phonons'_scattering": "Its phonons weren't calculated, so its stability is unchecked too.", "Hall_coefficient_at_295_K_for_assumed_scattering_1e-10_m3_C": {"r²SCAN": {"equal_mean_free_paths": {"field along a": -2.25, "field along c": -3.75, "mean": -2.75}, "equal_relaxation_times": {"field along a": -0.049, "field along c": 0.551, "mean": 0.151}}, "PBEsol": {"equal_mean_free_paths": {"field along a": -2.13, "field along c": -1.45, "mean": -1.9}, "equal_relaxation_times": {"field along a": -0.091, "field along c": 2.15, "mean": 0.656}}, "LAK": {"equal_mean_free_paths": {"field along a": -2.38, "field along c": -6.21, "mean": -3.66}, "equal_relaxation_times": {"field along a": 0.029, "field along c": -1.04, "mean": -0.328}}, "HSE06": {"equal_mean_free_paths": {"field along a": -2.38, "field along c": -7.15, "mean": -3.97}, "equal_relaxation_times": {"field along a": -0.877, "field along c": -1.4, "mean": -1.05}}, "r²SCAN with spin–orbit coupling": {"equal_mean_free_paths": {"field along a": -2.23, "field along c": -3.77, "mean": -2.74}, "equal_relaxation_times": {"field along a": -0.243, "field along c": 0.946, "mean": 0.154}}}, "its_mean_for_equal_paths": {"sign": "All 5 methods with a value have it negative, though they share that assumption.", "range_across_methods_1e-10_m3_C": 2.07, "as_percent_of_their_mean_size": 69.0, "equal_times_give_the_opposite_sign_in": ["r²SCAN", "PBEsol", "r²SCAN with spin–orbit coupling"]}, "from_that_mean": {"LAK": {"sign": "as of electrons", "Hall_density_1e22_per_cm3": 1.71, "Hall_density_per_atom": 0.25, "Hall_mobility_for_each_nm_of_path_cm2_V_s": 2.4}, "HSE06": {"sign": "as of electrons", "Hall_density_1e22_per_cm3": 1.57, "Hall_density_per_atom": 0.23, "Hall_mobility_for_each_nm_of_path_cm2_V_s": 2.63}}, "by_band_in_r²SCAN_for_equal_paths": {"about": "The bands near the Fermi level, upwards in energy, but for those with next to no part. Two that a screw axis sticks together on a face of the zone count as one.", "bands": [{"percent_of_the_conductivity": 7.4, "part_of_the_mean_Hall_coefficient_1e-10_m3_C": 0.318}, {"percent_of_the_conductivity": 11.7, "part_of_the_mean_Hall_coefficient_1e-10_m3_C": -0.324}, {"percent_of_the_conductivity": 13.4, "part_of_the_mean_Hall_coefficient_1e-10_m3_C": 0.632}, {"percent_of_the_conductivity": 11.7, "part_of_the_mean_Hall_coefficient_1e-10_m3_C": 0.009}, {"percent_of_the_conductivity": 12.1, "part_of_the_mean_Hall_coefficient_1e-10_m3_C": -0.008}, {"percent_of_the_conductivity": 13.0, "part_of_the_mean_Hall_coefficient_1e-10_m3_C": 0.913}, {"percent_of_the_conductivity": 13.7, "part_of_the_mean_Hall_coefficient_1e-10_m3_C": 1.76}, {"percent_of_the_conductivity": 15.5, "part_of_the_mean_Hall_coefficient_1e-10_m3_C": -4.67}, {"percent_of_the_conductivity": 1.5, "part_of_the_mean_Hall_coefficient_1e-10_m3_C": -1.39}]}, "magnetoresistance": {"about": "The rise of the resistivity in a field, in % and to no finer than 0.001, for equal paths. It depends only on the field times the path. A mean is over fields and currents along x, y and z. These values have no lab check.", "transverse_mean": {"r²SCAN": {"100 T nm": 3.3, "1000 T nm": 91.0}, "PBEsol": {"100 T nm": 3.5, "1000 T nm": 89.0}, "LAK": {"100 T nm": 3.0, "1000 T nm": 86.0}, "HSE06": {"100 T nm": 3.2, "1000 T nm": 93.0}, "r²SCAN with spin–orbit coupling": {"100 T nm": 3.1, "1000 T nm": 88.0}}, "longitudinal_mean": {"r²SCAN": {"100 T nm": 1.7, "1000 T nm": 32.0}, "PBEsol": {"100 T nm": 1.9, "1000 T nm": 34.0}, "LAK": {"100 T nm": 1.5, "1000 T nm": 31.0}, "HSE06": {"100 T nm": 1.6, "1000 T nm": 28.0}, "r²SCAN with spin–orbit coupling": {"100 T nm": 1.6, "1000 T nm": 31.0}}, "in_r²SCAN_at_100_T_nm": {"field along x": {"current along x": 2.6, "current along y": 6.9, "current along z": 0.69}, "field along y": {"current along x": 6.9, "current along y": 2.6, "current along z": 0.7}, "field along z": {"current along x": 2.4, "current along y": 2.4, "current along z": 0.063}}}, "Fermi_surface": {"r²SCAN": {"rho_lambda_1e-16_ohm_m2": {"along a": 40.5, "along c": 6.63, "mean": 15.0}, "mean_speed_1e5_m_s": 4.92, "ballistic_conductance_1e15_S_m2": {"(0001)": 0.839, "(10-10)": 0.261, "(11-20)": 0.257, "(10-11)": 0.759}}, "PBEsol": {"rho_lambda_1e-16_ohm_m2": {"along a": 39.1, "along c": 6.47, "mean": 14.6}, "mean_speed_1e5_m_s": 4.58, "ballistic_conductance_1e15_S_m2": {"(0001)": 0.858, "(10-10)": 0.268, "(11-20)": 0.265, "(10-11)": 0.778}}, "LAK": {"rho_lambda_1e-16_ohm_m2": {"along a": 42.9, "along c": 6.64, "mean": 15.2}, "mean_speed_1e5_m_s": 5.03, "ballistic_conductance_1e15_S_m2": {"(0001)": 0.832, "(10-10)": 0.251, "(11-20)": 0.246, "(10-11)": 0.753}}, "HSE06": {"rho_lambda_1e-16_ohm_m2": {"along a": 40.6, "along c": 6.69, "mean": 15.1}, "mean_speed_1e5_m_s": 6.37, "ballistic_conductance_1e15_S_m2": {"(0001)": 0.833, "(10-10)": 0.263, "(11-20)": 0.258, "(10-11)": 0.753}}, "r²SCAN with spin–orbit coupling": {"rho_lambda_1e-16_ohm_m2": {"along a": 41.5, "along c": 6.64, "mean": 15.1}, "mean_speed_1e5_m_s": 4.88, "ballistic_conductance_1e15_S_m2": {"(0001)": 0.836, "(10-10)": 0.255, "(11-20)": 0.251, "(10-11)": 0.756}}}, "at_0_K": {"Hall_coefficient_1e-10_m3_C": {"r²SCAN": {"equal_mean_free_paths": {"field along a": -3.0, "field along c": -5.91, "mean": -3.97}, "equal_relaxation_times": {"field along a": -0.202, "field along c": 0.01, "mean": -0.131}}}, "largest_change_of_a_component_with_finer_meshes_and_sheets_in_r²SCAN": {"equal_mean_free_paths": {"1e-10_m3_C": 0.006, "percent_of_the_largest_component": 0.1}, "equal_relaxation_times": {"1e-10_m3_C": 0.017, "percent_of_the_largest_component": 8.3}}}, "copper_calculated_likewise": {"Hall_coefficient_at_295_K_1e-10_m3_C": {"with_the_phonons'_scattering": {"r²SCAN": -0.399, "PBEsol": -0.389, "RPBE": -0.477}, "equal_mean_free_paths": {"r²SCAN": -0.357, "PBEsol": -0.358, "LAK": -0.35, "HSE06": -0.375}, "equal_relaxation_times": {"r²SCAN": -0.452, "PBEsol": -0.453, "LAK": -0.444, "HSE06": -0.472}}, "transverse_magnetoresistance_at_100_T_nm_percent": {"r²SCAN": 0.027, "PBEsol": 0.027, "LAK": 0.027, "HSE06": 0.028}}, "structure_in_r²SCAN": {"conventional_cell": {"lengths_A": [8.8643, 8.8643, 3.88], "angles_deg": [90.0, 90.0, 120.0]}, "primitive_vectors_A": [[8.8643, 0.0, 0.0], [-4.4321, 7.6767, 0.0], [0.0, 0.0, 3.88]], "fractional_sites": [["Y", 0.0, 0.0, 0.0], ["Y", 0.3333, 0.6667, 0.5], ["Y", 0.6667, 0.3333, 0.5], ["Ni", 0.5, 0.0, 0.0], ["Ni", 0.0, 0.5, 0.0], ["Ni", 0.5, 0.5, 0.0], ["Ni", 0.1795, 0.3591, 0.0], ["Ni", 0.6409, 0.8205, 0.0], ["Ni", 0.1795, 0.8205, 0.0], ["Ni", 0.8205, 0.6409, 0.0], ["Ni", 0.3591, 0.1795, 0.0], ["Ni", 0.8205, 0.1795, 0.0], ["Ga", 0.3163, 0.0, 0.5], ["Ga", 0.0, 0.3163, 0.5], ["Ga", 0.6837, 0.6837, 0.5], ["Ga", 0.6837, 0.0, 0.5], ["Ga", 0.0, 0.6837, 0.5], ["Ga", 0.3163, 0.3163, 0.5]]}, "notes_on_the_results": {"doubts": ["In HSE06 the program warned of a possible lower state, with a gap or unpaired spins, though true metals can get that warning too. None was searched for.", "The mean Hall coefficient's sign depends on the scattering: r²SCAN's for equal paths is the opposite of that for equal times, and so may be wrong.", "In r²SCAN its ρλ differs 6.1-fold between directions, so a polycrystal's Hall coefficient can lie far from this mean."]}, "run_times": ["r²SCAN relaxation of the crystal, with a search for lower electronic states, in our DFT code (18 atoms): 319 s on 32 vCPUs (Intel Xeon).", "r²SCAN Fermi sheets at 295 K, with their orbits in a magnetic field, in our DFT code, in which at least one calculation stopped for want of memory: 69 s on 16 vCPUs (AMD EPYC).", "r²SCAN Fermi sheets at 295 K, with their orbits in a magnetic field, in our DFT code (18 atoms): 139 s on 16 vCPUs (Intel Xeon).", "r²SCAN Fermi sheets at 0 K, with their orbits in a magnetic field, in our DFT code, 2 runs (18 atoms): 55 to 213 s each on 16 vCPUs (Intel Xeon).", "PBEsol Fermi sheets at 295 K, with their orbits in a magnetic field, in our DFT code, in which at least one calculation stopped for want of memory: 59 s on 16 vCPUs (AMD EPYC).", "PBEsol Fermi sheets at 295 K, with their orbits in a magnetic field, in our DFT code (18 atoms): 117 s on 16 vCPUs (Intel Xeon).", "LAK Fermi sheets at 295 K, with their orbits in a magnetic field, in our DFT code, in which at least one calculation stopped for want of memory: 171 s on 16 vCPUs (Intel Xeon).", "LAK Fermi sheets at 295 K, with their orbits in a magnetic field, in our DFT code (18 atoms): 123 s on 16 vCPUs (Intel Xeon).", "HSE06 Fermi sheets at 295 K, with their orbits in a magnetic field, in our DFT code, in which at least one calculation stopped for want of memory: 947 s on 16 vCPUs (Intel Xeon).", "HSE06 Fermi sheets at 295 K, with their orbits in a magnetic field, in our DFT code (18 atoms): 121 s on 16 vCPUs (Intel Xeon).", "r²SCAN with spin–orbit coupling Fermi sheets at 295 K, with their orbits in a magnetic field, in our DFT code, in which at least one calculation stopped for want of memory: 408 s on 16 vCPUs (Intel Xeon).", "r²SCAN with spin–orbit coupling Fermi sheets at 295 K, with their orbits in a magnetic field, in our DFT code (18 atoms): 174 s on 16 vCPUs (Intel Xeon).", "r²SCAN Fermi sheets at 295 K, for the sum over their triangles, in our DFT code (18 atoms): 1,909 s on 16 vCPUs (Intel Xeon).", "PBEsol Fermi sheets at 295 K, for the sum over their triangles, in our DFT code (18 atoms): 394 s on 16 vCPUs (AMD EPYC).", "LAK Fermi sheets at 295 K, for the sum over their triangles, in our DFT code (18 atoms): 616 s on 16 vCPUs (Intel Xeon).", "HSE06 Fermi sheets at 295 K, for the sum over their triangles, in our DFT code (18 atoms): 1,233 s on 16 vCPUs (AMD EPYC).", "r²SCAN with spin–orbit coupling Fermi sheets at 295 K, for the sum over their triangles, in our DFT code, in which at least one calculation stopped for want of memory: 331 s on 16 vCPUs (Intel Xeon).", "r²SCAN with spin–orbit coupling Fermi sheets at 295 K, for the sum over their triangles, in our DFT code (18 atoms): 614 s on 32 vCPUs (AMD EPYC)."]}